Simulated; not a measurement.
{"formula": "YSc3Ni4", "space_group": "R-3m", "property": "optical response and colour of a metal", "method": {"name": "r²SCAN", "program": "dft", "known_error": "In our tests on 21 metals, its reflectance near 633 nm missed the measured one by 4 percentage points in the median, but by 19 to 28 in copper, TiN and AuAl₂, and in an earlier test by 38 in VN."}, "notes": ["The spectrum is that of independent particles, without local fields or spin–orbit coupling. The free electrons' damping isn't calculated, but taken as 0.1 eV. The transitions between bands are smeared by 0.1 eV, and their lifetimes, which would smooth peaks and dips, are left out.", "A reflectance is a flat surface's at normal incidence, and the colour is that of its mirror reflection in daylight. They and ε are means over polarisations. The film is free-standing and has that mean ε, and the sunlight is AM1.5G. The sphere is far smaller than the wavelength, and a value for a range is a mean over photon energy.", "The lowest plasmon is taken as the first energy at which ε₁ rises through zero with an ε₂ under 2, or under 5 if that zero is sharp. The strongest peak of energy loss can lie far higher. Over 8 eV ε₁ often grazes zero, so the plasmon can be many eV wide, and another zero could have counted. Its energy hasn't been tested against measurement."], "structure": {"cell": {"a": 4.479, "c": 22.879}, "sites": [["Y", "3a", 0, 0, 0], ["Sc", "3b", 0, 0, 0.5], ["Sc", "6c", 0, 0, 0.246], ["Ni", "6c", 0, 0, 0.1274], ["Ni", "6c", 0, 0, 0.3872]], "relaxed_in": "r²SCAN", "starting_structure": "a calculated one from the Alexandria database"}, "values": {"unscreened_plasma_energy_of_free_electrons_eV": 4.78, "least_unscreened_plasma_energy_over_polarisations_eV": 4.53, "polarisation_of_plasmon_and_onset": "none, as they are those of the mean ε", "lowest_plasmon_eV": 13.36, "interband_onset_eV": null, "reflectance_percent": {"450 nm": 40, "550 nm": 39, "633 nm": 44, "650 nm": 47}, "permittivity_at_633_nm": {"ε1": -1.5, "ε2": 8.3}, "interband_ε2": {"0.5 eV": 71, "0.75 eV": 29, "1 eV": 23, "1.25 eV": 15, "1.5 eV": 10, "2 eV": 8.2, "3 eV": 11, "5 eV": 8.9}, "plasmonic_quality_−ε1/ε2_at_633_nm": 0.19, "colour_CIELAB": {"L*": 69, "a*": 3, "b*": 0, "C*": 3}, "sunlight_absorbed_by_an_opaque_piece_percent": 40, "daylight_through_a_10_nm_film_percent": 43, "width_of_hyperbolic_range_eV": 0.0, "absorption_of_a_small_sphere_in_water_um2_per_um3": {"400 to 700 nm": 22, "700 to 1350 nm": 7.6}, "mean_interband_ε2_from_800_to_2500_nm": 25}, "ground_state": {"method": "r²SCAN", "program": "dft", "energy_above_hull_meV_per_atom": 33, "magnetic_order": "none"}, "notes_on_the_results": {"notes": ["The free electrons' plasma energy is 4.78 eV (4.9 across c and 4.5 along c). The mean ε₁ first rises through zero at 2.09 eV, but with an ε₂ of 8.9 that is too damped to count as a plasmon. The lowest zero that is sharp, or has little loss, is the plasmon at 13.36 eV.", "Up to 8 eV, the mean ε₂ of the transitions between bands has a local peak of 12 at 3.7 eV. It is already over 1 at 0.3 eV, the lowest energy that is looked at, so no onset is given. A clear window, in which it stays under 1 just above the plasmon, is looked for only where the plasmon lies under 5 eV.", "Between 0.5 and 5 eV, a small sphere of it in water absorbs with its most prominent peak at 1.90 eV, where its cross-section for each volume is 25 μm² per μm³ and ε is −3.2 + 7.5i for the polarisation that absorbs most. By 5 eV that cross-section has risen further, to 59. The sphere's plasmon needs ε₁ near −3.5 and a small ε₂.", "From 4.18 eV to 4.32 eV, ε₁ is negative for one polarisation and positive for another, and that is the widest of several such stretches. But to count as hyperbolic it has to be larger in size than ε₂ in both, and no such range is 0.05 eV wide. Within that stretch it comes nearest at 4.28 eV, where ε is 0.11 + 10i across c and −0.13 + 11i along c."]}, "run_times": {"this_property": ["r²SCAN single point with independent-particle optics (8 atoms, 500 k-points, 80 empty bands): 38 min on 4 vCPUs (AMD EPYC)."]}}